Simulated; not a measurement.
{"formula": "Cu2GaAlTe4", "space_group": "I-42m", "property": "lattice thermal conductivity", "of": {"temperature_K": 300}, "method": {"name": "the phonons' Boltzmann equation with three-phonon, four-phonon and isotope scattering, and wave-like tunnelling between branches, on forces from r²SCAN+rVV10", "program": "The DFT code, phono3py 4.13 and FourPhonon 1.3, with our own scripts for the force constants", "known_error": "In our test of r²SCAN near 300 K on 44 crystals that are bonded in three dimensions, it lay typically 13% above single crystals' measured values and 50% above polycrystals', and one in ten was off by a factor of 2."}, "notes": ["Ga and Al are ordered here on sites with like surroundings, over which a real sample may mix them at random. The conductivity is the ordered model's. Scattering by disorder is left out, so the disordered alloy's may be several times lower, above all where it mixes unlike masses.", "The conductivity is a mean over directions, for the perfect lattice as it is at 0 K, whether or not that survives to this temperature.", "The force constants were fitted to the forces in 140 randomly displaced supercells, with Born charges found by perturbation theory with r²SCAN.", "The strongest bonds set the cubic forces' share, which says little of a loosely held atom.", "The carriers' medians are weighted by the heat that each mode carries, and that of the free path needn't be the product of the other two. These medians follow whichever modes still carry the heat, so more scattering can raise them.", "Branches are counted from the lowest at each wavevector.", "The phonons' mesh has 1,210 wavevectors, and a listed mode's share of the heat is that of all its equivalent wavevectors together. The modes nearest Γ also stand for the longer waves that the mesh misses, so their shares, and those of the lowest frequencies, depend on the mesh. The four-phonon rates are sampled at random, so the lifetime and share of a mode that is scattered mostly that way can be far off.", "Tunnelling between branches is in the conductivity, and is left out of the shares of the heat and of the medians.", "The grains' walls are taken to scatter every phonon. The values by axis within one grain have the bulk crystal's tunnelling.", "Wavevectors q are in the reciprocal axes of the conventional cell.", "The values leave out spin–orbit coupling.", "The remaining notes are on the crystal's structure and ground state.", "r²SCAN+rVV10 puts Cu's and Ag's filled d levels too high, so such a compound's gap is typically 0.6 to 1.1 eV too narrow, and can close.", "With spin–orbit coupling a gap in r²SCAN+rVV10 is usually too narrow, so it needn't be nearer the real one than the gap without."], "caution": "Some of these results are doubtful; see the notes after them.", "structure": {"cell": {"a": 5.981, "c": 12.055}, "sites": [["Cu", "4d", 0, 0.5, 0.25], ["Ga", "2a", 0, 0, 0], ["Al", "2b", 0, 0, 0.5], ["Te", "8i", 0.2496, 0.2496, 0.3683]], "relaxed_in": "r²SCAN+rVV10", "starting_structure": "a calculated one from the Alexandria database"}, "values": {"conductivity_W_per_m_K": 13, "conductivity_by_axis_W_per_m_K": {"a": 13, "b": 13, "c": 11}, "isotopically_pure_conductivity_W_per_m_K": 13, "conductivity_in_100_nm_grains_W_per_m_K": 5.2, "conductivity_by_axis_within_one_100_nm_grain_W_per_m_K": {"a": 5.7, "b": 5.7, "c": 4.0}, "frequency_below_which_heat_is_carried_in_100_nm_grains_cm-1": {"50%": 52, "90%": 104}, "percent_of_heat_by_the_lowest_three_branches_in_100_nm_grains": 55, "lattice_thermal_diffusivity_mm2_per_s": 8.6, "isochoric_heat_capacity_MJ_per_m3_K": 1.46, "heat_carriers": {"median_free_path_nm": 200, "median_speed_km_per_s": 2.0, "median_lifetime_ps": 97, "percent_of_heat_capacity_that_carries_half_the_heat": 1.1}, "frequency_below_which_heat_is_carried_cm-1": {"50%": 35, "90%": 77}, "percent_of_heat_by_frequency_cm-1": {"0 to 20": 22, "20 to 30": 16, "30 to 40": 20, "40 to 50": 15, "50 to 60": 8, "60 to 70": 6, "70 to 80": 5, "80 to 90": 2, "90 to 100": 2, "over 100": 5}, "percent_of_heat_by_branch": {"1": 30, "2": 27, "3": 21, "4": 2, "5": 3, "6": 3, "7 to 24": 13}, "modes_that_carry_the_most_heat": [{"branch": 3, "at": "q = (1/11, 0, 0)", "equivalent_wavevectors": 4, "frequency_cm-1": 19, "speed_km_per_s": 3.8, "lifetime_ps": 340, "percent_of_heat": 4.4}, {"branch": 2, "at": "q = (1/11, 0, 0)", "equivalent_wavevectors": 4, "frequency_cm-1": 13, "speed_km_per_s": 2.5, "lifetime_ps": 660, "percent_of_heat": 3.5}, {"branch": 3, "at": "q = (1/11, 0, 1/5)", "equivalent_wavevectors": 8, "frequency_cm-1": 31, "speed_km_per_s": 4.0, "lifetime_ps": 120, "percent_of_heat": 3.2}, {"branch": 1, "at": "q = (1/11, 0, 0)", "equivalent_wavevectors": 4, "frequency_cm-1": 12, "speed_km_per_s": 2.5, "lifetime_ps": 550, "percent_of_heat": 3.0}, {"branch": 1, "at": "q = (1/11, 0, 1/5)", "equivalent_wavevectors": 8, "frequency_cm-1": 13, "speed_km_per_s": 1.7, "lifetime_ps": 530, "percent_of_heat": 2.5}, {"branch": 3, "at": "q = (0, 0, 1/5)", "equivalent_wavevectors": 2, "frequency_cm-1": 21, "speed_km_per_s": 3.8, "lifetime_ps": 270, "percent_of_heat": 2.0}, {"branch": 3, "at": "q = (1/11, 1/11, 0)", "equivalent_wavevectors": 4, "frequency_cm-1": 30, "speed_km_per_s": 4.0, "lifetime_ps": 150, "percent_of_heat": 1.9}, {"branch": 3, "at": "q = (1/11, 1/11, 1/5)", "equivalent_wavevectors": 8, "frequency_cm-1": 39, "speed_km_per_s": 4.1, "lifetime_ps": 78, "percent_of_heat": 1.9}], "heat_capacity_weighted_anharmonic_linewidth_percent_of_frequency": 0.98, "cubic_forces_at_classical_thermal_displacements_percent_of_harmonic": 20, "four_phonon_percent_of_heat_carrying_phonons_scattering": 18, "tunnelling_percent_of_conductivity": 1}, "ground_state": {"method": "r²SCAN+rVV10", "program": "dft", "energy_above_hull_meV_per_atom": 9, "magnetic_order": "none"}, "notes_on_the_results": {"notes": ["The conductivity would be 25% higher without four-phonon scattering, and 2% lower in the relaxation-time approximation.", "Our own correction for the longest sound waves, which phono3py's mesh samples poorly, gives 12% of the conductivity.", "By the fitted force constants, the lowest optical mode at Γ is 57 cm⁻¹, moving the atoms mostly perpendicular to c, with 60% of its kinetic energy on Te, 22% on Cu and 14% on Ga; and the lowest mode of the waves that double the cell, at q = (1/2, 1/2, 0), is 37 cm⁻¹, moving the atoms mostly perpendicular to c, with 61% of its kinetic energy on Te and 39% on Cu. Under 40 cm⁻¹ the fit can be off by tens of cm⁻¹, and can hide a weak instability.", "A separate calculation of its harmonic spectrum, by frozen waves, found no imaginary mode at its own wavevectors."]}, "run_times": {"this_property": ["Drawing of randomly displaced supercells: 1 s on 4 vCPUs (Intel Xeon).", "r²SCAN+rVV10 single point, 116 runs: from 9 s (32 atoms, 2×2×2 k-mesh) to 24 s (40 atoms, 12 k-points) on 16 vCPUs, summing to 28 min.", "r²SCAN+rVV10 single point, 28 runs (24 atoms): from 17 s (9 k-points) to 33 s (12 k-points) on 4 vCPUs (AMD EPYC), summing to 12 min.", "r²SCAN DFPT permittivity and Born charges with their ground state (8 atoms, 200 k-points, further k-points of its own for the field's response): 47 s on 16 vCPUs (AMD EPYC).", "phono3py and FourPhonon, phonon Boltzmann transport with three-phonon scattering and randomly sampled four-phonon processes, after a fit of force constants to given forces (8 atoms, 1,210 three-phonon q-points): 2.7 min on 16 vCPUs (Intel Xeon).", "Together these used 9.1 vCPU-hours."]}}